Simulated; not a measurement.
{"formula": "YSc2Pd2", "space_group": "P4/mbm", "property": "orbital make-up of the electronic states", "method": {"name": "r²SCAN, with Löwdin's projections of the states", "program": "our DFT code", "known_error": "In our tests on 61 crystals, our DFT code and VASP agreed within 0.05 eV on a centre and 1 point on a share nine times in ten, but another choice of orbitals often changes a share by 10 to 60% of itself, and typically moves a centre by 0.1 eV, or by 0.3 for an early metal's d and 0.7 for a metal's p."}, "notes": ["Our DFT code projects the states on free atoms' orbitals, made orthogonal by Löwdin's method, and our own script averages over energy, so counts and shares are approximate.", "A shell's centre is the mean energy of the middle 80% of its filled states, over all its element's atoms, and its marks are the means around their 10% and 90% points. Its count includes its share of the bonds, so a formally empty shell has one too.", "Energies are from the Fermi level, and states are counted down to −12 eV, or −17 for Y 4d and Sc 3d. A shell may have gaps between its marks, so its centre is a mean and needn't be a level. Weight in a distant band can pull a mark far out, and the centre too.", "Densities of states are of both spins, and are converged to about 5%, except beside narrow peaks and in dips. Those at the Fermi level are averaged over about 0.1 eV, so beside a steep edge they take in its tail.", "The rest of the states lies in shells that aren't named, such as most elements' outer s, or in no orbital, as between the atoms. Most metals' empty p shells aren't projected on, so their neighbours' counts and shares take in part of that weight.", "The d shells of Y and Sc are wide enough to take in part of the neighbours' states, so their weight in the filled states and at the Fermi level can be too high."], "structure": {"cell": {"a": 7.548, "c": 3.71}, "sites": [["Y", "2a", 0, 0, 0], ["Sc", "4h", 0.1552, 0.6552, 0.5], ["Pd", "4g", 0.3653, 0.8653, 0]], "relaxed_in": "r²SCAN", "starting_structure": "a calculated one from the Alexandria database"}, "values": {"filled_shells": {"Y 4d": {"electrons_per_atom": 2.2, "centre_eV": -1.83, "lower_mark_eV": -4.2, "upper_mark_eV": -0.2}, "Sc 3d": {"electrons_per_atom": 1.7, "centre_eV": -1.94, "lower_mark_eV": -4.2, "upper_mark_eV": -0.2}, "Pd 4d": {"electrons_per_atom": 9.3, "centre_eV": -3.65, "lower_mark_eV": -4.4, "upper_mark_eV": -2.7}}, "states_at_the_fermi_level_per_eV_per_atom": 0.86, "mean_states_per_eV_per_atom_in_ranges_from_the_fermi_level": {"−1.5 to 0 eV": 0.57, "−0.3 to 0 eV": 0.93, "0 to 0.3 eV": 1.2, "0 to 1.5 eV": 1.35}, "shares_at_the_fermi_level_percent": {"Sc 3d": 44, "Y 4d": 28, "Pd 4d": 6, "the rest": 22}, "states_at_the_fermi_level_per_eV_per_atom_of_its_element": {"Y 4d": 1.2, "Sc 3d": 0.94, "Pd 4d": 0.13}}, "ground_state": {"method": "r²SCAN", "program": "our DFT code", "energy_above_hull_meV_per_atom": 99, "magnetic_order": "none"}, "notes_on_the_results": {"notes": ["Within 1.5 eV of the Fermi level the density of states, per eV and atom and averaged over about 0.1 eV, is highest (1.84) at +1.20 eV. Within 1.5 eV of the Fermi level it is lowest (0.39) at −0.85 eV."]}, "run_times": {"this_property": ["Our DFT code, r²SCAN single point with density of states (10 atoms, 250 k-points, 1,458-point k-mesh for the density of states): 34 s on 16 vCPUs (Intel Xeon)."]}}